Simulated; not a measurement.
{"formula": "Sc4Ni2RhIn", "space_group": "R-3m", "property": "relaxed structure and formation energy", "method": {"name": "r²SCAN", "program": "dft", "known_error": "On magnetic metals in our tests, it missed measured formation enthalpies by 0.08 eV per atom and volumes by 2% on average. Its competing phases and elements may have used any of our builds. Put on one zero, their energies agreed within 0.13 meV per atom in nine of ten, but about one magnetic run in fifty ended in another state."}, "notes": ["A learned potential took the relaxation's first steps, and DFT finished it. No distortion of lower symmetry was looked for, except any that an order of spins or orbitals brings, so the crystal may be unstable against one.", "The hull is built from a list of measured and predicted phases of these elements, in the same method. Most of those were relaxed by a learned potential and then loosely by DFT, which in a few left the potential's cell as it was.", "In our tests the cohesive energies of 22 transition metals missed by 0.4 eV per atom on average, and a compound carries its elements' errors in proportion.", "The states at the Fermi level are averaged over about 0.1 eV.", "A label such as Sc1 counts that element's sites, in the structure's order.", "The formation energy is relative to hcp Sc (ferromagnetic in r²SCAN, unlike the real metal; the moments lower that metal by about 40 meV per Sc atom), ferromagnetic fcc Ni, fcc Rh and tetragonal In.", "Our list of phases has no other structure of this formula, so none was compared."], "caution": "Some of these results are doubtful; see the notes after them.", "structure": {"cell": {"a": 4.631, "c": 22.764}, "sites": [["Sc", "6c", 0, 0, 0.1165], ["Sc", "6c", 0, 0, 0.369], ["Ni", "6c", 0, 0, 0.2471], ["Rh", "3a", 0, 0, 0], ["In", "3b", 0, 0, 0.5]], "relaxed_in": "r²SCAN", "before_relaxation": {"source": "a calculated one from the Alexandria database", "space_group": "R-3m", "cell": {"a": 4.66, "c": 22.931}, "sites": [["Sc", "6c", 0, 0, 0.1165], ["Sc", "6c", 0, 0, 0.369], ["Ni", "6c", 0, 0, 0.2464], ["Rh", "3a", 0, 0, 0], ["In", "3b", 0, 0, 0.5]]}}, "values": {"formation_energy_eV_per_atom": -0.579, "energy_above_hull_meV_per_atom": 75, "cohesive_energy_eV_per_atom": 4.74, "band_gap_eV": 0.0, "states_at_fermi_level_per_eV_per_atom": 0.31, "unenhanced_sommerfeld_coefficient_mJ_per_K2_per_mol_of_atoms": 0.73, "density_g_per_cm3": 6.07, "volume_Å3_per_atom": 17.62, "magnetic_order": "antiferromagnetic", "kind_of_order_is_decided_in_this_method": true, "net_moment_μB_per_formula_unit": 0.0, "dimensions_of_bonding": 3, "is_polar": false, "nearest_neighbours_Å": {"Sc–Rh": 2.65, "Sc–Ni": 2.76, "Sc–In": 2.91}, "neighbours": {"Sc1": "1 Rh at 2.65 Å, 4 Ni (3 at 2.76 and 1 at 2.97 Å), 3 In at 2.91 Å and 6 Sc (3 at 3.25 and 3 at 3.52 Å)", "Sc2": "4 Ni (1 at 2.77 and 3 at 2.91 Å), 3 Rh at 2.79 Å, 1 In at 2.98 Å and 6 Sc (3 at 3.13 and 3 at 3.25 Å)", "Ni": "8 Sc at 2.76 to 2.97 Å and 3 In at 3.24 Å", "Rh": "8 Sc (2 at 2.65 and 6 at 2.79 Å) [cube]", "In": "8 Sc (6 at 2.91 and 2 at 2.98 Å) and 6 Ni at 3.24 Å"}, "shortest_distances_of_other_pairs_Å": {"Ni–Rh": 3.32}, "lowest_mixture_of_other_formulas": [{"formula": "ScNi", "space_group": "Pm-3m", "share_of_atoms": 0.382, "formation_energy_eV_per_atom": -0.466, "structure_is_from": "the Materials Project"}, {"formula": "Sc5Ni2In4", "space_group": "Pbam", "share_of_atoms": 0.289, "formation_energy_eV_per_atom": -0.594, "structure_is_from": "the Materials Project"}, {"formula": "ScRh", "space_group": "Pm-3m", "share_of_atoms": 0.25, "formation_energy_eV_per_atom": -1.075, "structure_is_from": "the Materials Project"}, {"formula": "Sc8NiIn3", "space_group": "P6_3mc", "share_of_atoms": 0.079, "formation_energy_eV_per_atom": -0.453, "structure_is_by_analogy": true}], "energy_above_that_mixture_meV_per_atom": 75}, "notes_on_the_results": {"notes": ["Only some starts reach its moments, and DFT often gives such a metal moments that the real one lacks, so this one's may not be real."]}, "run_times": {"relaxation_and_ground_state": ["The learned potential PET-OMat, first guess at the structure, which DFT may not use (8 atoms): 12 s on 4 vCPUs (AMD EPYC).", "r²SCAN single point, 10 runs: from 7 s (8 atoms, 256 k-points, light settings) to 40 s (16 atoms, 128 k-points, spin-polarised, light settings) on 4 vCPUs (AMD EPYC), summing to 2.9 min.", "r²SCAN single point, 5 runs (spin-polarised): from 18 s to 33 s (both of those: 16 atoms, 128 k-points, light settings) on 16 vCPUs (AMD EPYC), summing to 2.0 min.", "r²SCAN relaxation, 4 runs (8 atoms, 256 k-points, spin-polarised): from 10 s (2 steps) to 16 s (5 steps) on 16 vCPUs (AMD EPYC), summing to 53 s.", "r²SCAN single point with band energies (8 atoms, 784 k-points, bands at 154 k-points, spin-polarised): 25 s on 16 vCPUs (AMD EPYC).", "Together these used 65 vCPU-minutes."]}}